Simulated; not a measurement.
{"formula": "Rh2AgZn9", "space_group": "P4/mmm", "property": "orbital make-up of the electronic states", "method": {"name": "r²SCAN, with Löwdin's projections of the states", "program": "our DFT code", "known_error": "In our tests on 61 crystals, our DFT code and VASP agreed within 0.05 eV on a centre and 1 point on a share nine times in ten, but another choice of orbitals often changes a share by 10 to 60% of itself, and typically moves a centre by 0.1 eV, or by 0.3 for an early metal's d and 0.7 for a metal's p."}, "notes": ["Our DFT code projects the states on free atoms' orbitals, made orthogonal by Löwdin's method, and our own script averages over energy, so counts and shares are approximate.", "A shell's centre is the mean energy of the middle 80% of its filled states, over all its element's atoms, and its marks are the means around their 10% and 90% points. Its count includes its share of the bonds, so a formally empty shell has one too.", "In our tests against measurement (in arXiv:1505.05245 and arXiv:2007.11150), r²SCAN put the d states of Zn and Cd 1.6 to 3.2 eV too high.", "Energies are from the Fermi level, and states are counted down to −12 eV, or −17 for Zn 3d. A shell may have gaps between its marks, so its centre is a mean and needn't be a level. Weight in a distant band can pull a mark far out, and the centre too.", "Densities of states are of both spins, and are converged to about 5%, except beside narrow peaks and in dips. Those at the Fermi level are averaged over about 0.1 eV, so beside a steep edge they take in its tail."], "caution": "Some of these results are doubtful; see the notes after them.", "values": {"filled_shells": {"Rh 4d": {"electrons_per_atom": 8.9, "centre_eV": -2.57, "lower_mark_eV": -5.0, "upper_mark_eV": -1.0}, "Ag 4d": {"electrons_per_atom": 9.9, "centre_eV": -5.72, "lower_mark_eV": -7.4, "upper_mark_eV": -4.7}, "Zn 3d": {"electrons_per_atom": 10.0, "centre_eV": -7.83, "lower_mark_eV": -8.4, "upper_mark_eV": -7.2}}, "states_at_the_fermi_level_per_eV_per_atom": 0.29, "mean_states_per_eV_per_atom_in_ranges_from_the_fermi_level": {"−1.5 to 0 eV": 0.4, "−0.3 to 0 eV": 0.29, "0 to 0.3 eV": 0.27, "0 to 1.5 eV": 0.26}, "shares_at_the_fermi_level_percent": {"Rh 4d": 27, "Zn 3d": 2, "Ag 4d": 1, "the rest": 70}, "states_at_the_fermi_level_per_eV_per_atom_of_its_element": {"Rh 4d": 0.48, "Ag 4d": 0.029, "Zn 3d": 0.008}}, "structure": {"cell": {"a": 3.807, "c": 11.498}, "sites": [["Rh", "2g", 0, 0, 0.3407], ["Ag", "1a", 0, 0, 0], ["Zn", "1c", 0.5, 0.5, 0], ["Zn", "2e", 0, 0.5, 0.5], ["Zn", "2h", 0.5, 0.5, 0.3356], ["Zn", "4i", 0, 0.5, 0.1762]], "relaxed_in": "r²SCAN", "starting_structure": "a calculated one from the Alexandria database"}, "ground_state": {"method": "r²SCAN", "program": "our DFT code", "energy_above_hull_meV_per_atom": 30, "magnetic_order": "none"}, "notes_on_the_results": {"notes": ["Within 1.5 eV of the Fermi level the density of states, per eV and atom and averaged over about 0.1 eV, is highest (0.58) at −1.45 eV. Within 1.5 eV of the Fermi level it is lowest (0.21) at +1.40 eV.", "The rest of the states lies in shells that aren't named, such as most elements' outer s, or in no orbital, as between the atoms. At the Fermi level it is so large that the named shells are a poor description. Most metals' empty p shells aren't projected on, so their neighbours' counts and shares take in part of that weight."]}, "run_times": {"this_property": ["Our DFT code, r²SCAN single point with density of states (12 atoms, 243 k-points, 1,734-point k-mesh for the density of states): 17 s on 16 vCPUs (AMD EPYC)."]}}